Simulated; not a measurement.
{"formula": "SrFe3O(PO4)3", "space_group": "P2_1/m", "property": "surface energy and band edges", "of": {"face": "(1 0 -1)", "terminations": ["half a plane of O, with P at 1.49 Å, 2 O at 1.72 Å, 2 O at 1.91 Å, Fe at 2.04 Å, 2 O at 2.29 Å, P at 2.57 Å, SrO at 2.78 Å, SrO at 3.30 Å, P at 3.51 Å, 2 O at 3.79 Å, Fe at 4.04 Å, 2 O at 4.17 Å, 2 O at 4.36 Å, P at 4.59 Å, O at 5.21 Å, FeO2 at 5.31 Å, O at 5.97 Å, 2 O at 6.10 Å and P at 6.22 Å beneath it as cut", "O, with FeO2 at 0.10 Å, O at 0.76 Å, half a plane of O at 0.91 Å and P at 1.01 Å beneath it as cut"]}, "method": {"name": "r²SCAN+U (U = 2.5 eV on Fe) on a slab", "program": "dft"}, "notes": ["The cut isn't flat, but goes round some atoms.", "The cut breaks 8.0 Fe–O (1.93 to 2.28 Å) and 2.7 Sr–O (2.59 Å) bonds per nm², besides 1.3 Sr–O (3.31 Å) contacts, for the two new faces together.", "The slab's two sides differ, so its energy and stress are their means, and any pair of numbers is in the order of the terminations.", "With a U, the d or f electrons at a face may have several states, and no other was sought.", "The slab is bare and stoichiometric. A learned potential (PET-OMat) chose its cut.", "The remaining notes are on the crystal's structure and ground state.", "In our tests on oxides, the gap in r²SCAN with a U missed measured ones by 0.5 eV on average, and was about as often too wide as too narrow.", "r²SCAN+U can choose the wrong magnetic order, or give one to a crystal that really has none."], "caution": "Some of these results are doubtful; see the notes after them.", "values": {"mean_surface_energy_J_per_m2": null, "ionisation_energy_eV": null, "electron_affinity_eV": null}, "structure": {"cell": {"a": 7.594, "b": 6.377, "c": 10.347, "beta": 99.67}, "sites": [["Sr", "2e", 0.3326, 0.25, 0.7983], ["Fe", "2a", 0, 0, 0], ["Fe", "2e", 0.3474, 0.25, 0.1974], ["Fe", "2e", 0.7883, 0.25, 0.44], ["P", "2e", 0.2156, 0.25, 0.4807], ["P", "2e", 0.6857, 0.25, 0.1148], ["P", "2e", 0.7453, 0.25, 0.7626], ["O", "2e", 0.0236, 0.25, 0.4042], ["O", "2e", 0.1228, 0.25, 0.0904], ["O", "2e", 0.3475, 0.25, 0.3861], ["O", "2e", 0.494, 0.25, 0.0395], ["O", "2e", 0.6497, 0.25, 0.2584], ["O", "2e", 0.7973, 0.25, 0.6271], ["O", "2e", 0.9215, 0.25, 0.8662], ["O", "4f", 0.2097, 0.5527, 0.9097], ["O", "4f", 0.2467, 0.0594, 0.5745], ["O", "4f", 0.3686, 0.5613, 0.2119]], "relaxed_in": "r²SCAN+U (U = 2.5 eV on Fe)", "starting_structure": "a measured one from the Crystallography Open Database", "slab": {"atoms": 120, "thickness_A": 19.8, "surface_cell": {"a": 6.38, "b": 11.76, "gamma": 90.0}}}, "ground_state": {"method": "r²SCAN+U", "program": "dft", "energy_above_hull_meV_per_atom": 0, "magnetic_order": "ferrimagnetic", "kind_of_order_is_decided_in_this_method": false}, "notes_on_the_results": {"notes": ["As cut, the slab has an electric field inside, from a polar cut or from charge that passes between its sides, and it wasn't relaxed. Another termination of this face needn't have one. Such a field tilts a slab's levels, and makes its energy depend on its thickness. So its figures are unreliable, and none is given as a value.", "The remaining notes are on the crystal's structure and ground state.", "The magnetic order is undecided, since the lowest states are too close to rank with confidence."], "on_the_method": {"known_error": "None applies, since it gives no value."}}, "run_times": {"this_property": ["The learned potential PET-OMat, first guess at the structure, which DFT may not use (40 atoms): 13 s on 4 vCPUs (AMD EPYC).", "The learned potential PET-OMat, screening and relaxations of candidate slabs, 4 runs: from 2.8 min (at most 96 atoms, 1 face) to 10 min (at most 200 atoms, 6 faces) on 16 vCPUs (AMD EPYC), summing to 23 min.", "r²SCAN+U relaxation in a fixed cell, 6 runs (spin-polarised, cell with vacuum): from 82 s (80 atoms, 6 k-points, 6 steps) to 4.1 min (120 atoms, 9 k-points, 8 steps) on 16 vCPUs (AMD EPYC), summing to 14 min.", "r²SCAN+U single point, 16 runs (spin-polarised): from 24 s (40 atoms, 36 k-points) to 17 min (120 atoms, 45 k-points, cell with vacuum) on 16 vCPUs (AMD EPYC), summing to 41 min.", "r²SCAN+U single point with band energies, 4 runs (spin-polarised): from 15 s (40 atoms, 18 k-points, bands at 1 k-point) to 5.7 min (120 atoms, 12 k-points, bands at 16 k-points, cell with vacuum) on 16 vCPUs (AMD EPYC), summing to 16 min.", "HSE06 single point with band energies (40 atoms, 18 k-points, bands at 6 k-points, spin-polarised): 2.1 min on 16 vCPUs (AMD EPYC).", "HSE06 single point, 3 runs (80 atoms, 4 k-points, spin-polarised, cell with vacuum): 2.8 to 3.6 min each on 16 vCPUs (AMD EPYC), summing to 9.4 min.", "Together these used 28 vCPU-hours.", "These runs were for 4 cuts of its faces together."]}}